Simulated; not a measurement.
{"formula": "InP", "space_group": "F-43m", "property": "point defect", "of": {"defect": "interstitial Mg"}, "method": {"name": "DD-RSH-CAM supercell at one k-point, with the atoms relaxed from where r²SCAN+rVV10 left them after a search in PBEsol, and corrected for its size", "program": "VASP 6.6.1, with our DFT code for the band gap and the permittivities, and pydefect 0.10.1 for the correction", "known_error": "This sort of defect wasn't checked systematically, but donors' levels deeper than 0.1 eV were 0.4 eV from measured ones on average, and anion vacancies' 0.2 eV; those tests had no relaxation in the hybrid. This method failed a later check on impurities of many sorts, though it would have passed without the cases in Ge. It missed 6 of 24 measured levels, and we allowed at most a fifth. With each missed one put at a band edge, it was off by 19% of the gap on average, and a guess of mid-gap by 28%. That leaves out 82 more, which it hadn't settled or hadn't been run for. Of the 17 in hosts other than Ge it missed 3, and was off by 14%, against that guess's 25%."}, "notes": ["Charges from +2 to 0 were calculated, in a supercell of 54 atoms whose images lie 12.5 Å apart. There, at one mean-value k-point, away from Γ, VASP relaxed eight defect structures with PBEsol, and then, with r²SCAN+rVV10, the best at each charge that the defect held. A relaxation stops, often at its first step in the second functional, once it is predicted to gain under 4 meV more in the first or 8 meV in the second, and that gain is counted. One that runs out of steps may have up to 50 meV left. The size correction (after Kumagai and Oba) uses a static permittivity of 12.5.", "Only its likeliest places were calculated, so a lower one may have been missed. Only the nearest neighbours are listed, so longer bonds may be left out."], "caution": "Some of these results are doubtful; see the notes after them.", "structure": {"cell": {"a": 5.886}, "sites": [["In", "4a", 0, 0, 0], ["P", "4c", 0.25, 0.25, 0.25]], "relaxed_in": "r²SCAN+rVV10", "starting_structure": "a measured one from the Crystallography Open Database"}, "values": {"stable_charges": null, "transition_levels": null}, "ground_state": {"method": "r²SCAN+rVV10", "program": "our DFT code", "energy_above_hull_meV_per_atom": 0, "magnetic_order": "none"}, "notes_on_the_results": {"notes": ["The defect's levels aren't settled, since at a charge of 0 the whole cell rearranged. Started from the same rearrangement, the perfect supercell gains nothing that matters in PBEsol, so the rearrangement is the defect's own, and reaches too far for this cell. The study goes on without counting those runs of the defect, so none of the numbers below is settled. That leaves no calculated state at a charge of 0, though one there may be stable. It may lie far lower, so any formation energy below may be far too high, and any charge beyond those that were calculated is a guess.", "VASP then relaxed the perfect cell and three of the defect's structures in DD-RSH-CAM, on the same lattice but without dispersion forces. The perfect cell's atoms hardly moved. The valence-band top is the perfect cell's highest level, moved by r²SCAN's step from its k-point to the true top, and the gap of 1.5 eV is DD-RSH-CAM's by our DFT code. DD-RSH-CAM's share of exact exchange falls from 100% at short range to 10% at long range, which is the inverse of the crystal's electronic permittivity, and is half way between at 0.4 Å.", "As the Fermi level rises through the gap, the defect's charge goes from +2 to +1, then 0. (+2/+1) is shallow: no deeper state of its electron was found, and a hydrogen-like model with a calculated band mass of 0.097 free-electron masses binds it by roughly 0.034 eV. (+1/0) isn't settled: at a charge of 0, a state that holds its electron may be missing. It isn't known whether the defect can turn negative.", "Counting from the valence-band top, the study from r²SCAN+rVV10's energies, in HSE06's gap of 1.4 eV, has (+2/+1) shallow, about 0.034 eV from the conduction-band bottom by a hydrogen-like model; (+1/0) not settled.", "At a charge of +2, it has 4 P at 2.53 Å.", "The defect's own relaxation in DD-RSH-CAM gained 0.00 eV at +2 and 0.00 eV at +1.", "At a charge of 0 at least one starting structure didn't settle, or rearranged the whole cell, and is left out.", "These further numbers aren't settled. A state at a charge of 0 isn't counted, since the whole cell rearranged before the hybrid's own relaxation. If it is counted, then by DD-RSH-CAM's own states, at +2, +1 and 0, (+1/0) lies 1.26 eV inside the conduction band, and the uncounted state at a charge of 0 misses being stable by 1.62 eV. The energy of so spread an electron depends on the cell. At its one k-point, the perfect crystal's lowest empty level lies 1.26 eV above the conduction-band bottom, and the electron gains up to 0.17 eV by exchange with itself.", "No functional gave this defect settled charges or levels, so there are none to compare.", "Across a series of dopants between the atoms in this crystal, r²SCAN+rVV10, HSE06 and DD-RSH-CAM agree on the trend of the levels that all three give as values. Among 13 dopants, 31 pairs of those levels have the same charges and lie at least 5% of the gap apart in some functional, and all three put 31 of these pairs in the same order. That leaves out any level that one of them doesn't settle, on which they may agree less. On whether a dopant can turn positive, negative, both or neither anywhere in the gap, they agree for 12 of the 13 whose stable charges all three give.", "The remaining notes are on the crystal's structure and ground state.", "At its size, the gap in r²SCAN+rVV10 is typically 20 to 40% too narrow, by our tests, and can be under half the real one."]}, "run_times": {"this_property": ["Our DFT code, r²SCAN DFPT permittivity and Born charges with their ground state (2 atoms, 432 k-points, 2,000-point k-mesh for the density and further k-points of its own for the field's response): 9 s on 4 vCPUs (Intel Xeon).", "Our DFT code, RPA@r²SCAN dielectric matrix at one q-point with its ground state (2 atoms, 2×2×2 k-mesh, 458 empty bands, 150 eV screening cutoff): 2 s on 4 vCPUs (AMD EPYC).", "Our DFT code, DD-RSH-CAM single point (2 atoms, 7×7×7 k-mesh): 8 s on 16 vCPUs (AMD EPYC).", "Our DFT code, DD-RSH-CAM's screened stand-in single point with band energies (2 atoms, 7×7×7 k-mesh, bands at 2 k-points): 17 s on 16 vCPUs (AMD EPYC).", "Our DFT code, r²SCAN single point, 2 runs (2 atoms): 2 s (6×6×6 k-mesh) and 3 s (9×9×9 k-mesh) on 4 vCPUs (Intel Xeon).", "Our DFT code, r²SCAN single point with band energies, 3 runs (2 atoms): from 4 s (7×7×7 k-mesh, bands at 4 k-points) to 7 s (6×6×6 k-mesh, bands at 45 k-points) on 4 vCPUs, summing to 17 s.", "Our DFT code, HSE06 single point with band energies (2 atoms, 7×7×7 k-mesh, bands at 2 k-points): 11 s on 16 vCPUs (AMD EPYC).", "Our DFT code, r²SCAN DFPT Γ-point phonons, permittivity and Born charges with their ground state (2 atoms, 432 k-points, 2,000-point k-mesh for the density and further k-points of its own for the field's response): 14 s on 4 vCPUs (AMD EPYC).", "pydefect, finite-size charge corrections, 11 runs: 1 to 2 s each on 4 vCPUs (AMD EPYC), summing to 20 s.", "Its runs, timed or not, include those on the perfect crystal, and the semilocal search for the defect's structures."]}}